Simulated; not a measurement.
{"formula": "CdZn4Te4S", "space_group": "Imm2", "property": "vacancy", "of": {"defect": "S vacancy", "charge": 0}, "method": {"name": "r²SCAN+rVV10 supercell, relaxed in a fixed cell", "program": "dft", "known_error": "In 25 pure metals the vacancy's energy was 0.3 eV from the measured one on average and up to 1.1 eV off, and five vacancies other than O's in compounds with a gap were 0.2 to 1.1 eV too low; no alloy or metallic compound was checked, and of magnetic compounds only two oxides, whose O vacancies were 0.3 and 0.9 eV too high."}, "notes": ["It is in a supercell of 60 atoms that repeats every 12.7 Å.", "In the compound the chemical potential of S is at most its element's, and wherever it is lower, the vacancy costs less by as much.", "Only the neutral defect was calculated, though in a crystal with a gap a charged one may cost less.", "The values leave out spin–orbit coupling.", "The remaining notes are on the crystal's structure and ground state.", "The gap in r²SCAN+rVV10 is typically 20 to 30% too narrow, by our tests.", "With spin–orbit coupling a gap in r²SCAN+rVV10 is usually too narrow, so it needn't be nearer the real one than the gap without."], "structure": {"cell": {"a": 4.276, "b": 21.19, "c": 6.039}, "sites": [["Cd", "2a", 0, 0, 0], ["Zn", "4d", 0, 0.2031, 0.0543], ["Zn", "4d", 0, 0.4078, 0.0528], ["Te", "4d", 0, 0.1009, 0.3018], ["Te", "4d", 0, 0.3045, 0.3023], ["S", "2b", 0, 0.5, 0.2638]], "relaxed_in": "r²SCAN+rVV10", "starting_structure": "a calculated one, made by putting other elements into a structure from the Materials Project or the Crystallography Open Database and relaxing it with the learned potential PET-OMat"}, "values": {"formation_energy_with_its_atom_put_in_its_element_eV": 3.37, "the_same_with_no_atom_moved_eV": 4.12, "element_as": "orthorhombic S₈ (space group Fddd)", "change_of_net_moment_muB": 0.0}, "ground_state": {"method": "r²SCAN+rVV10", "program": "dft", "energy_above_hull_meV_per_atom": 28, "magnetic_order": "none"}, "notes_on_the_results": {"notes": ["Relaxing moves the nearest atoms: 2 Zn by between 0.37 Å inwards and 0.54 Å outwards; 2 Cd by 0.68 Å inwards. The distances that shorten by 0.4 Å or more, to under 3.6 Å, are 1 Cd–Cd from 4.28 to 3.09 Å and 2 Cd–Zn from 3.96 to 2.99 Å.", "The crystal's gap in r²SCAN+rVV10 is 1.54 eV, and the vacancy leaves no level deep in it, and no free electrons or holes. Its filled levels lie in the valence band or near it, so any electrons that it frees lie that low, which doesn't rule out a deep donor.", "A learned potential (PET-OMat) gave DFT its first guess. It also pushed the atoms around this vacancy to look for other minima, and the lowest that it reached in that way led DFT to the same energy as another starting structure. From the undistorted crystal, DFT reached the same energy."]}, "run_times": {"this_property": ["The learned potential PET-OMat, relaxations of a supercell with a vacancy (59 atoms, 1 defect position): 43 s on 16 vCPUs (AMD EPYC).", "r²SCAN+rVV10 relaxation in a fixed cell, 4 runs (8 k-points): from 37 s (59 atoms, 6 steps) to 3.8 min (59 atoms, 15 steps) on 16 vCPUs, summing to 6.8 min.", "r²SCAN+rVV10 single point, 8 runs (59 atoms): from 34 s to 1.8 min (both of those: 8 k-points, spin-polarised) on 16 vCPUs, summing to 8.1 min.", "r²SCAN+rVV10 single point, 2 runs (10 atoms): 22 s (48 k-points) and 45 s (72 k-points) on 4 vCPUs (Intel Xeon).", "Together these used 4.2 vCPU-hours.", "Its runs, timed or not, include those on the perfect crystal, but not any shared ones behind its element's energy."]}}